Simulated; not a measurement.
{"formula": "Mg3WO6", "space_group": "P2_1/c", "property": "orbital make-up of the electronic states", "method": {"name": "r²SCAN, with Löwdin's projections of the states", "program": "our DFT code", "known_error": "In our tests on 61 crystals, our DFT code and VASP agreed within 0.05 eV on a centre and 1 point on a share nine times in ten, but another choice of orbitals often changes a share by 10 to 60% of itself, and typically moves a centre by 0.1 eV, or by 0.3 for an early metal's d and 0.7 for a metal's p."}, "notes": ["Our DFT code projects the states on free atoms' orbitals, made orthogonal by Löwdin's method, and our own script averages over energy, so counts and shares are approximate.", "A shell's centre is the mean energy of the middle 80% of its filled states, over all its element's atoms, and its marks are the means around their 10% and 90% points. Its count includes its share of the bonds, so a formally empty shell has one too.", "What a shell has below the lowest energy that is counted, as in the 2s bands of N, O and F, is left out, so its count can be short.", "Energies are from the valence-band top, and states are counted down to −12 eV. A shell may have gaps between its marks, so its centre is a mean and needn't be a level. Weight in a distant band can pull a mark far out, and the centre too.", "The shares of the highest filled and the lowest empty state are means over any states that are degenerate with them. Those within 0.3 eV can differ, since a flatter band nearby can outweigh that state.", "The rest of the states lies in shells that aren't named, such as most elements' outer s, or in no orbital, as between the atoms. Most metals' empty p shells aren't projected on, so their neighbours' counts and shares take in part of that weight.", "These states are calculated without spin–orbit coupling, which would split W 5d.", "The remaining notes are on the crystal's structure and ground state.", "In a wide-gap oxide of Ti, V, Nb, Ta, Mo or W, the gap in r²SCAN is typically 0 to 15% below the measured edge of absorption, by our tests."], "caution": "The crystal's structure or ground state is in some doubt; see the notes after the results.", "values": {"filled_shells": {"W 5d": {"electrons_per_atom": 3.0, "centre_eV": -4.28, "lower_mark_eV": -5.2, "upper_mark_eV": -2.4}, "O 2p": {"electrons_per_atom": 5.2, "centre_eV": -2.1, "lower_mark_eV": -4.7, "upper_mark_eV": -0.4}}, "shares_within_0.3_eV_of_the_valence_band_top_percent": {"O 2p": 98, "W 5d": 1, "the rest": 2}, "shares_within_0.3_eV_of_the_conduction_band_bottom_percent": {"W 5d": 66, "O 2p": 25, "the rest": 9}, "shares_of_the_highest_filled_state_percent": {"O 2p": 98, "the rest": 1}, "shares_of_the_lowest_empty_state_percent": {"W 5d": 67, "O 2p": 22, "the rest": 11}}, "structure": {"cell": {"a": 5.095, "b": 5.3, "c": 9.093, "beta": 123.81}, "sites": [["Mg", "2a", 0, 0, 0], ["Mg", "4e", 0.2287, 0.0527, 0.7363], ["W", "2d", 0.5, 0, 0.5], ["O", "4e", 0.1316, 0.1764, 0.4456], ["O", "4e", 0.2507, 0.6978, 0.4172], ["O", "4e", 0.3925, 0.074, 0.2636]], "relaxed_in": "r²SCAN", "starting_structure": "a calculated one from the Materials Project"}, "ground_state": {"method": "r²SCAN", "program": "our DFT code", "energy_above_hull_meV_per_atom": 62, "magnetic_order": "none"}, "notes_on_the_results": {"notes": ["The remaining notes are on the crystal's structure and ground state.", "Another structure of this formula, one from Alexandria in space group R-3, lies 29 meV per atom below the crystal."]}, "run_times": {"this_property": ["Our DFT code, r²SCAN single point with density of states (20 atoms, 100 k-points, 968-point k-mesh for the density of states): 26 s on 16 vCPUs (AMD EPYC)."]}}